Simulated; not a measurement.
{"formula": "TiMnNiAl", "space_group": "F-43m", "property": "band gap", "method": {"name": "HSE06, without phonons or spin–orbit coupling, but for the values that name the coupling", "program": "dft", "known_error": "In our tests on eight compounds of Cr, Fe, Co or Ni without moments, HSE06's gap was always wider than the measured one, by 0.5 to 2.3 eV, about as much as it lay above plain r²SCAN's."}, "notes": ["The change that spin–orbit coupling makes to the gap is from HSE06 made self-consistent with it."], "caution": "The crystal's structure or ground state is in some doubt; see the notes after the results.", "structure": {"cell": {"a": 5.836}, "sites": [["Ti", "4a", 0, 0, 0], ["Mn", "4c", 0.25, 0.25, 0.25], ["Ni", "4d", 0.75, 0.75, 0.75], ["Al", "4b", 0.5, 0.5, 0.5]], "relaxed_in": "r²SCAN", "starting_structure": "a calculated one from the Open Quantum Materials Database"}, "values": {"band_gap_eV": 0.49, "gap_type": "indirect", "valence_top_at": "Γ", "conduction_bottom_at": "X", "least_direct_gap_eV": 0.92, "least_direct_gap_at": "X", "band_gap_with_spin_orbit_eV": 0.48, "least_direct_gap_with_spin_orbit_eV": 0.92}, "ground_state": {"method": "r²SCAN", "program": "dft", "energy_above_hull_meV_per_atom": 78, "band_gap_eV": 0.0, "magnetic_order": "none"}, "notes_on_the_results": {"notes": ["The remaining notes are on the crystal's structure and ground state.", "The ground state's bands, in r²SCAN, touch or overlap only slightly, and that functional can close a real gap."]}, "run_times": {"this_property": ["HSE06 single point with band energies, 2 runs (4 atoms, 7×7×7 k-mesh): 16 s (bands at 3 k-points) and 17 s (bands at 5 k-points) on 16 vCPUs (AMD EPYC).", "r²SCAN+SOC single point with band energies (4 atoms, 8×8×8 k-mesh, with a search for the band edges over many further k-points): 11 s on 4 vCPUs (AMD EPYC).", "HSE06+SOC single point with band energies, 2 runs (4 atoms, 7×7×7 k-mesh): 2.1 min (bands at 3 k-points) and 3.0 min (bands at 1 k-point) on 16 vCPUs (AMD EPYC).", "Together these used 91 vCPU-minutes."]}}